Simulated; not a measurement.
{"formula": "BaCaBi", "space_group": "P4/nmm", "property": "magnetic ground state among collinear orders", "method": {"name": "r²SCAN+rVV10", "program": "dft", "known_error": "On metals with no moment on V to Ni or in an f shell in our tests, it told rightly whether a magnet has a net moment or is an antiferromagnet in 4 of 7, gave moments to 7 of 18 that have no magnetic order, and made weak magnets' moments several times too large. Its competing phases and elements may have used any of our builds. Put on one zero, their energies agreed within 0.13 meV per atom in nine of ten, but about one magnetic run in fifty ended in another state."}, "notes": ["The moments are spins alone, and a site's is that within a sphere whose radius is about 0.4 of its atom's shortest bond.", "The values with spin–orbit coupling rest on a further run, with no atom moved and the spins started along c. All the others leave it out.", "The polarisation is averaged over about 0.1 eV."], "caution": "Some of these results are doubtful; see the notes after them.", "structure": {"origin_choice": 2, "cell": {"a": 5.005, "c": 9.263}, "sites": [["Ba", "2c", 0.25, 0.25, 0.3528], ["Ca", "2a", 0.75, 0.25, 0], ["Bi", "2c", 0.25, 0.25, 0.7563]], "relaxed_in": "r²SCAN+rVV10", "starting_structure": "a calculated one from the Alexandria database"}, "values": {"magnetic_order": "ferromagnetic", "kind_of_order_is_decided_in_this_method": false, "net_moment_μB_per_formula_unit": 0.99, "magnetisation_T": 0.1, "site_moments_μB": {"Ba": 0.16, "Ca": 0.2}, "spin_polarisation_at_fermi_level_percent": 89, "with_spin_orbit": {"sizes_of_spin_moments_μB": {"Ba": 0.15, "Ca": 0.2}, "net_spin_moment_μB_per_formula_unit": 0.97}, "without_it_on_the_same_k_points": {"sizes_of_spin_moments_μB": {"Ba": 0.15, "Ca": 0.2}, "net_spin_moment_μB_per_formula_unit": 0.97}, "list_of_orders": [{"order": "parallel spins", "energy_meV_per_magnetic_atom": 0}, {"order": "another order (0.1 μB on Ba)", "energy_meV_per_magnetic_atom": 3.5}, {"order": "no moments", "energy_meV_per_magnetic_atom": 115}]}, "ground_state": {"method": "r²SCAN+rVV10", "program": "dft", "energy_above_hull_meV_per_atom": 70}, "notes_on_the_results": {"notes": ["By their coarse meshes of k-points, the list's energies can be several meV off.", "The crystal lies 70 meV per atom above another structure of this formula, one from OQMD in space group I4/mmm.", "The magnetic order is undecided, since the lowest states are too close to rank with confidence. One of them has opposed spins and no net moment, and the values are for another. DFT often gives a metal weak moments that the real one lacks, so this one's may not be real.", "This is the lowest state found from 14 collinear starts. The list's distances and energies, per Ba or Ca atom, are from rougher runs with fewer k-points, on the structure relaxed from parallel spins. With the two compared states relaxed and with the full k-points, the best other state lies 3.0 meV per Ba or Ca atom higher.", "It isn't a half-metal: the minority spin has a gap of 1.16 eV, but the Fermi level lies 0.11 eV above it."]}}